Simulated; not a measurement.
{"title": "The residual resistivity of amorphous Ni2Si", "composition, at.%": {"Ni": 66.7, "Si": 33.3}, "the perfect crystal": "Ni2Si (δ phase), Pnma (62)", "series": ["The residual resistivity of amorphous Ni–Si", "The residual resistivity of Ni2Si (δ phase) as it loses its order", "The residual resistivity of amorphous silicides"], "method": "The Kubo–Greenwood formula, summed by our own script on the levels and velocities of plane-wave PAW DFT in VASP 6.6.1, in PBEsol, r²SCAN and LDA, all on structures that PBEsol relaxed at 400 eV on 2×2×2 k-points. Each method has one self-consistent run on each cell, on 8 other inequivalent k-points, at 400 eV, with a Gaussian smearing of 0.1 eV and the PBE PAW datasets Si and Ni. The moments are collinear and began parallel, but were free to turn over, and no other magnetic order was tried. Each spin's resistivity is fitted alone, and the two are combined in parallel, as if no spin flipped. PBEsol comes first, since r²SCAN tends to overestimate metals' moments. Since weak moments are easily lost, each run's charge first settled without spin, and moments of 0.4 μB on each Ni then had 20 steps of plain mixing, before Pulay's. The atoms' relaxation lacked that care, and may have had smaller moments or none. The perfect crystal was run without spin. A periodic cell conducts perfectly by itself, so each one's conductivity, as a mean over directions, was summed with an added scattering rate η of 0.1 to 0.5 eV (a Lorentzian's half width), and fitted to 1/(ρ + aη) + cη. The result is the cells' mean ρ, and the extrapolation is our own. The atoms are at rest, so it leaves out phonons, as well as grain boundaries, surfaces, spin–orbit coupling and localisation beyond the cell.", "structures found by": "Three glasses of 141 atoms in a cube were quenched on the learned potential PET-MAD-XS, which has no spin, with every mass set to 40 u. Each random packing was held at 3200 K for 4 ps, cooled to 960 K at a fixed volume, in 20 ps, and then further at zero pressure. The learned potential PET-MAD relaxed its atoms, and PBEsol then relaxed those and its volume. That is a far faster quench than any real one, and a deposited film may be less dense, differently ordered, partly crystalline or of several phases.", "our tests": "We haven't tested the size of the glass's cell, or the speed of its quench.", "lab check": "This method missed its lab check on glasses. r²SCAN (or PBEsol, for one with moments) was off by a factor of 1.5 on average, where our limit for passing is 1.35, against the measured resistivities of 14 amorphous alloys of transition metals with Si, Al or N. It was too low for 12 of them, and sevenfold too low for the richest in Si. It also put two of Ti with Si in the wrong order, among three pairs that differ only in composition. All were of two elements, only one had N, and none had Cu, Ru, Rh, Ir, B, C, O or two transition metals.", "results": {"PBEsol": {"the residual resistivity, in µΩ·cm": 123, "the same from each cell alone, µΩ·cm": [127, 116, 127], "the same from η of 0.2 to 0.6 eV, µΩ·cm": 126, "the same for each spin alone, along the starting moments and against them, as a mean over the cells with spin, µΩ·cm": [250, 250], "states at the Fermi level, per eV and atom": 0.51, "the perfect crystal's states there": 0.49, "energy over the perfect crystal, eV per atom": 0.142, "mean and largest size of an atom's moment, μB": [0.0, 0.0], "each cell's net moment and the sum of its atoms' moments' sizes, μB": [[0.0, 0.0], [0.0, 0.0], [0.0, 0.0]]}, "r²SCAN": {"the residual resistivity, in µΩ·cm": 125, "the same from each cell alone, µΩ·cm": [128, 118, 129], "the same from η of 0.2 to 0.6 eV, µΩ·cm": 128, "the same for each spin alone, along the starting moments and against them, as a mean over the cells with spin, µΩ·cm": [250, 250], "states at the Fermi level, per eV and atom": 0.48, "the perfect crystal's states there": 0.46, "energy over the perfect crystal, eV per atom": 0.14, "mean and largest size of an atom's moment, μB": [0.0, 0.0], "each cell's net moment and the sum of its atoms' moments' sizes, μB": [[0.0, 0.0], [0.0, 0.0], [0.0, 0.0]]}, "LDA": {"the residual resistivity, in µΩ·cm": 121, "the same from each cell alone, µΩ·cm": [125, 114, 125], "the same from η of 0.2 to 0.6 eV, µΩ·cm": 124, "the same for each spin alone, along the starting moments and against them, as a mean over the cells with spin, µΩ·cm": [240, 240], "states at the Fermi level, per eV and atom": 0.5, "the perfect crystal's states there": 0.49, "energy over the perfect crystal, eV per atom": 0.145, "mean and largest size of an atom's moment, μB": [0.0, 0.0], "each cell's net moment and the sum of its atoms' moments' sizes, μB": [[0.0, 0.0], [0.0, 0.0], [0.0, 0.0]]}}, "the methods' range, as % of their mean": 3, "each element's rough share of the states at the Fermi level within the atoms' spheres, in PBEsol, %": {"Ni": 93, "Si": 7}, "the relaxed cells, in PBEsol": {"density, g/cm³": 7.35, "the perfect crystal's density, g/cm³": 7.61, "swelling over the perfect crystal with as many atoms, % by volume (unsure by 0.5 points or more)": 3.5, "shortest and typical distance from an atom of the first element to the nearest of the second, Å": {"Si–Si": [2.41, 2.71], "Si–Ni": [2.15, 2.23], "Ni–Ni": [2.32, 2.44]}}, "the first cell": {"vectors, Å": [[11.572, 0.0, 0.0], [0.0, 11.572, 0.0], [0.0, 0.0, 11.572]], "atoms, Å": [["Si", 7.49, 6.76, 5.11], ["Si", 9.1, 7.83, 11.11], ["Si", 6.93, 7.45, 7.98], ["Si", 9.64, 10.73, 8.11], ["Si", 1.8, 8.02, 6.45], ["Si", 9.14, 4.43, 10.85], ["Si", 9.87, 1.01, 10.05], ["Si", 9.5, 0.46, 5.15], ["Si", 11.48, 4.6, 5.25], ["Si", 3.09, 6.32, 0.79], ["Si", 9.26, 4.66, 1.87], ["Si", 10.75, 0.21, 1.82], ["Si", 6.36, 4.98, 2.22], ["Si", 5.41, 7.83, 11.3], ["Si", 1.44, 1.23, 5.46], ["Si", 1.02, 3.16, 11.47], ["Si", 7.75, 10.17, 11.38], ["Si", 7.57, 10.14, 4.77], ["Si", 4.82, 3.3, 10.72], ["Si", 6.36, 1.26, 8.79], ["Si", 6.71, 0.87, 1.81], ["Si", 3.27, 11.21, 6.49], ["Si", 4.69, 4.7, 4.81], ["Si", 7.78, 2.65, 0.5], ["Si", 2.24, 5.28, 8.8], ["Si", 3.47, 10.12, 1.97], ["Si", 5.59, 10.46, 7.67], ["Si", 2.76, 8.67, 9.02], ["Si", 11.51, 9.27, 8.97], ["Si", 3.39, 2.89, 7.56], ["Si", 10.2, 6.25, 7.82], ["Si", 0.33, 10.03, 0.64], ["Si", 8.94, 8.34, 2.76], ["Si", 3.2, 2.75, 2.39], ["Si", 0.56, 6.63, 1.36], ["Si", 1.96, 8.61, 3.64], ["Si", 2.03, 0.72, 10.03], ["Si", 2.22, 5.0, 4.32], ["Si", 4.19, 11.55, 11.12], ["Si", 6.67, 4.53, 8.46], ["Si", 4.49, 0.75, 4.14], ["Si", 11.49, 2.39, 7.98], ["Si", 9.26, 3.79, 6.36], ["Si", 10.68, 2.74, 3.13], ["Si", 10.41, 8.37, 4.8], ["Si", 6.21, 2.12, 5.52], ["Si", 4.69, 8.6, 4.41], ["Ni", 8.76, 0.47, 0.45], ["Ni", 1.49, 10.1, 10.28], ["Ni", 3.71, 9.31, 11.12], ["Ni", 9.29, 4.14, 8.55], ["Ni", 7.2, 8.39, 10.08], ["Ni", 1.53, 10.03, 7.49], ["Ni", 5.32, 2.82, 3.53], ["Ni", 5.39, 10.8, 5.51], ["Ni", 9.72, 9.64, 1.12], ["Ni", 6.81, 8.44, 3.47], ["Ni", 1.35, 3.33, 6.56], ["Ni", 9.43, 10.01, 6.04], ["Ni", 0.95, 5.91, 6.81], ["Ni", 7.76, 5.98, 0.47], ["Ni", 5.32, 3.72, 6.77], ["Ni", 7.68, 3.12, 2.72], ["Ni", 1.79, 4.43, 1.64], ["Ni", 9.38, 4.31, 4.13], ["Ni", 11.46, 0.66, 3.94], ["Ni", 8.06, 6.23, 3.02], ["Ni", 6.36, 8.57, 6.03], ["Ni", 3.14, 10.34, 4.41], ["Ni", 0.69, 6.99, 4.66], ["Ni", 11.07, 4.74, 0.51], ["Ni", 6.82, 4.28, 10.69], ["Ni", 7.45, 2.75, 7.36], ["Ni", 11.18, 8.27, 6.94], ["Ni", 7.72, 10.45, 2.34], ["Ni", 11.38, 8.4, 2.65], ["Ni", 8.13, 6.15, 9.49], ["Ni", 9.02, 1.08, 2.9], ["Ni", 8.72, 7.87, 6.64], ["Ni", 6.86, 0.61, 4.01], ["Ni", 7.65, 9.64, 7.96], ["Ni", 7.28, 8.28, 1.06], ["Ni", 4.34, 4.5, 8.89], ["Ni", 2.33, 6.62, 2.82], ["Ni", 5.87, 10.55, 9.94], ["Ni", 5.17, 5.59, 0.33], ["Ni", 3.43, 6.88, 7.73], ["Ni", 5.61, 3.08, 1.18], ["Ni", 10.44, 6.16, 10.11], ["Ni", 9.53, 8.25, 8.92], ["Ni", 3.19, 4.89, 6.46], ["Ni", 6.98, 4.46, 4.86], ["Ni", 4.07, 4.87, 2.56], ["Ni", 2.01, 8.5, 1.13], ["Ni", 4.55, 7.99, 1.91], ["Ni", 1.15, 10.52, 2.71], ["Ni", 3.88, 9.04, 6.58], ["Ni", 5.73, 6.32, 9.54], ["Ni", 0.08, 0.78, 11.34], ["Ni", 3.3, 6.96, 5.09], ["Ni", 1.2, 3.05, 3.97], ["Ni", 11.41, 5.17, 3.02], ["Ni", 4.87, 1.16, 7.08], ["Ni", 0.06, 0.14, 8.91], ["Ni", 8.02, 5.53, 6.97], ["Ni", 0.91, 1.9, 1.79], ["Ni", 0.61, 9.81, 5.09], ["Ni", 10.04, 2.54, 0.93], ["Ni", 1.17, 6.02, 10.88], ["Ni", 5.36, 10.37, 3.12], ["Ni", 7.45, 0.26, 6.63], ["Ni", 10.09, 10.3, 10.42], ["Ni", 4.43, 0.8, 1.76], ["Ni", 9.47, 1.47, 7.73], ["Ni", 10.82, 3.01, 10.14], ["Ni", 6.12, 1.25, 11.1], ["Ni", 3.09, 2.12, 0.11], ["Ni", 9.98, 6.25, 5.46], ["Ni", 4.11, 1.65, 9.4], ["Ni", 3.47, 6.84, 10.21], ["Ni", 0.14, 4.67, 8.69], ["Ni", 9.89, 6.84, 1.37], ["Ni", 3.55, 10.79, 8.84], ["Ni", 1.81, 2.92, 9.29], ["Ni", 0.95, 7.25, 8.86], ["Ni", 11.4, 8.13, 11.13], ["Ni", 5.69, 10.22, 0.81], ["Ni", 8.12, 2.39, 9.83], ["Ni", 5.52, 6.17, 6.61], ["Ni", 2.96, 4.47, 10.96], ["Ni", 2.04, 1.05, 7.67], ["Ni", 8.35, 2.29, 5.0], ["Ni", 2.41, 0.9, 3.42], ["Ni", 11.31, 0.09, 6.54], ["Ni", 5.01, 8.54, 8.84], ["Ni", 10.83, 2.4, 5.61], ["Ni", 5.56, 6.48, 3.86], ["Ni", 3.46, 2.6, 5.19], ["Ni", 8.02, 11.5, 9.49], ["Ni", 2.2, 11.45, 0.71], ["Ni", 9.9, 10.29, 3.61]]}, "run_times": ["melting and quenching, on the learned potential PET-MAD-XS, 3 runs (141 atoms): 1,299 to 1,314 s each on 4 vCPUs (AMD EPYC).", "relaxations with the learned potential PET-MAD, and not DFT, 4 runs (141 to 192 atoms): 27 to 111 s each on 4 vCPUs (AMD EPYC).", "PBEsol test for moments, in VASP, 4 runs (141 to 192 atoms): 632 to 1,155 s each on 32 vCPUs (AMD EPYC, Intel Xeon).", "PBEsol relaxation, in VASP, 5 runs (141 to 192 atoms): 574 to 1,991 s each on 32 vCPUs (AMD EPYC).", "r²SCAN single point with optical matrix elements, in VASP, 6 runs (141 to 192 atoms): 2,034 to 4,499 s each on 32 vCPUs (AMD EPYC, Intel Xeon).", "PBEsol single point with optical matrix elements, in VASP, 6 runs (141 to 192 atoms): 1,201 to 3,688 s each on 32 vCPUs (AMD EPYC).", "LDA single point with optical matrix elements, in VASP, 6 runs (141 to 192 atoms): 1,294 to 3,598 s each on 32 vCPUs (AMD EPYC, Intel Xeon)."]}